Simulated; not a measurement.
{"film": "Pt", "face": "Pt(111)", "precursor": "Pt(MeCp)(CH3)3", "co_reactants": ["(CH3)3CNH2"], "abbreviations": {"MeCpH": "1-methylcyclopentadiene, C6H8", "MeCp": "methylcyclopentadienyl, C6H7"}, "about": "A calculated cycle of thermal atomic layer deposition (ALD), in growth on one face of the film itself, so it says nothing of nucleation on another material. Its values are calculated, and use a measurement only where they say so. The precursor and the process may never have been tried, and volatility wasn't calculated. * marks an adsorbed species, (g) a gas and (s) a solid. Formulas show which atoms are joined, and no multiple bonds.", "caveat": "In rev-vdW-DF2's tests of this slab with Cl, CO and an adatom, a finer k-mesh than the energies' moved an energy of adsorption by up to 0.02 eV (1.5%), a wider cell (where the site was the same) by 0.03 eV (1.7%), and more held layers by 0.04 eV (2.7%), where the percentages are of those energies' mean size.", "series": ["Thermal ALD on Pt(111) with (CH3)3CNH2, in which the metal's precursor changes", "Thermal ALD on Pt(111) from Pt(MeCp)(CH3)3, in which the co-reactant changes", "Thermal ALD from Pt(MeCp)(CH3)3 and (CH3)3CNH2, in which the film or its face changes"], "conditions": "Pt(MeCp)(CH3)3 at 10 Pa for 2 s, then (CH3)3CNH2 at 100 Pa for 10 s, each followed by 5 s in vacuum.", "method": {"slab": "The slab was cut from the crystal at rev-vdW-DF2's lattice (a = 3.954 Å), and is 6.8 Å thick, with its lowest 50% of atoms held.", "dft": "Plane-wave PAW DFT in our DFT code. Each adsorbed fragment and each step was calculated alone on a slab about 11 to 14 Å wide. Learned potentials proposed poses and paths, and rev-vdW-DF2 gave the structures and the adsorbates' harmonic vibrations. r²SCAN+rVV10, optB88-vdW and RPBE are single points on those. optB88-vdW is close kin to rev-vdW-DF2, so their agreement shows little. RPBE has no dispersion, and can leave a molecule unbound on those structures, which acts as a false barrier to its landing, so its kinetics means little for bulky precursors.", "network": "The steps were listed by rule: the loss of each ligand, the scissions of small fragments, chosen transfers of H and of ligands, and the ways to volatile products. A step outside that list may be faster. A metal complex or silane that any of our cycles doses is taken only in the pose in which it lands, even where a step makes it on the face. Some have a form that is lower by 0.2 to about 2 eV, so such a step can be far too slow. A larger ligand breaks down only by the one or two routes that a rough search with the learned potential PET-MAD found easiest, and takes H in one order. That choice matters: for one Ru precursor, adding other cycles' carbon fragments cut the growth 7 to 600 times, and the precursor's own deposition thousands of times.", "rates": "Harmonic transition-state theory, on the adsorbates' own modes less a saddle's lowest, with those under 50 cm⁻¹ raised to that, and ideal gases with their full entropy. There's no tunnelling, and equivalent paths count once. Diffusion and a molecule's landing in its adsorbed state are assumed to have no barrier. An atom joins or leaves a solid, with no barrier, as a bare adatom. On a flat face a lone one usually lies well above the solid, so the last ligand may leave more easily at a real step or island. A metal atom can also do so with one of the face's O, as at a kink, and in a further run with one halogen. Either can give etching, which may or may not be real. Where DFT's layers of a compound film's own elements, or of Al or Zn, gather into islands, atoms also pass straight between those and the solids, which can speed etching as well as growth, though a step's values are a lone adatom's. Other atoms first have to leave theirs.", "simulation": "Our own mean-field rate equations, with 15 sites a nm² and nothing fitted to measurements, ran from the clean face for up to 100 cycles. Residues can go on building up for thousands, so even a growth that isn't marked as still changing may later fall, or stop. By-products never return, one with a metal, Si or B but no C or H leaves no faster than its vapour pressure in that functional allows (where it isn't also a reactant, and the calculated solids and 100 Pa of O2 can make it up; RPBE's is often many powers of ten above the others', and can give false etching), and the face keeps its structure. In a cycle, residues stay on top and block the face, and a solid that their chemical potentials favour is only noted. The precursor was also run by itself, on the steps that all its cycles on this face share, and once more with its metal's carbides, nitrides, oxides and phosphides free to grow and one atomic layer of the film within reach. Any carbon of its own can also become graphite, with no barrier, in a third such run, and in no other. In those three its own O, and its N except on a nitride, are crowded as its other fragments are. No other solid has a surface of its own, so the model can miss the growth of an oxide that ends a real window. The cycles ended sooner only where they repeated exactly, or were very slow to integrate. Any others are marked as still changing if their deposit varied by over 5% plus 0.005 atoms a nm² in the last 30, unless they swing. A swing's mean can depend on the time steps. Bare foreign adatoms that are under 1e-20 a site name no solid, unless the face also holds islands of them, or bare carbon chains.", "crowding": "A fragment's binding weakens as in DFT's layers of it, or of one with the same two or more atoms other than H, and steeply beyond the densest, which a small cell can make too sharp for a large ligand. Any other, and NH3, is raised by the layer's spreading pressure times its van der Waals footprint, and if it's volatile by at most its binding. Any attraction in DFT's layers is left out, unless single atoms gather into islands. A gas with a calculated vapour pressure counts as volatile above 1e-4 Pa, a sharp switch that can itself start or stop the growth. Only this cycle's own layers lend their curves, so another cycle on this face may crowd the same fragment differently. A molecule that may lie on top of the layer takes almost no room, so one that evaporates slowly can pile up past a layer. A metal complex's saddle is raised as its reactants are, and any other by the mean of its two sides. There are no hydrogen bonds between unlike species, so NH3 and H2O are hindered too much. In 5678 of our rev-vdW-DF2 calculations of a fragment or a saddle in a layer of another, made after this rule was chosen, the mean rise was 0.52 eV, and 0.80 eV by this rule, whose mean error was 0.50 eV (77% of the rises' mean size). 40% of those layers were of O, CO, Cl or F, and 75% on pure metals. A full layer can jam, since a step's products need their whole size in it, which can give a false lack of growth. Growth can be very sensitive to those sizes: making one residue 7% smaller cut one cycle's a hundredfold, and giving fragments that differ only in H their own sizes, in place of one, moved some onsets by over 200 K, in several functionals alike. The model also assumes that H crowds only H, that bare metal atoms crowd only each other, that a co-reactant's own O, N, halogen, Si, B, Al or Zn species crowd only each other (but for O beside a halide or oxide precursor), and that all the rest crowd each other. In DFT's layers those groups do crowd each other. The assumption stands in for a real layer's defects and for reactions on top of it, so the groups' amounts can add up to more than a real face holds. One further run has a single group. Where a layer was calculated in two cells, and its lone fragment binds more strongly in the wider one than in the narrower, that gain is left out, as is any smaller repulsion."}, "checks_against_measurements": ["This model missed our pass mark against published processes (70% of each outcome right, and temperatures within 50 K, better than guessing their median and 75% in order). So did an earlier version, whose cases guided its changes. It ran at its own doses, on flat faces, and is fitted to no case, but wasn't built blind to any. Growth counted, self-limited or not, at any temperature that the paper tried, unless one foreign solid stayed favoured. The figures are rev-vdW-DF2's. Its new cases are too few for a pass. Of 6 processes that grew the metal, it grew it in 3, but all of those are just old cases with one more dose. In 6 that grew an oxide or a nitride, it grew no metal, but nothing else either. For 7 precursors, its temperatures of decomposition were a mean 219 K from the published ones (42% of the absolute temperature; +162 K with its sign), or 120 K (23%; +40 K) if their carbon can become graphite, against 85 K for guessing their median. Many of the published ones are only upper bounds, and one is disputed. On the old cases, which are no test of the changes, it grew the metal in 19 of the 24 that did (RPBE in 4, and rev-vdW-DF2 in 2 if every adsorbate crowds every other), and wrongly in 3 of the 11 that didn't. It was off by 78 K (16%; +58 K) in 18 lowest reported temperatures of growth, against 47 K for guessing, and by 267 K (50%; +255 K) in 8 of decomposition, or 126 K (24%; +37 K) with graphite, against 86 K. Temperatures outside 50 to 650 °C count as those ends, and without graphite 9 of the 15 precursors didn't decompose below 650 °C. Most of the processes that grew the metal burn the ligands of Ru, Rh or Ir, and none confirms the model's growth from a chloride, or of a silicide or an aluminide.", "The model also missed our pass mark on published processes for Co, Cu, Ni, Pt, W and four nitrides, with no silicide or aluminide among them. They were listed beforehand, but the model was then changed after runs on closely related cycles, and a few weren't calculated. In rev-vdW-DF2 it grew the metal in 13 of 15 that did (7 if every adsorbate crowds every other, and 4 in RPBE), though two of those were only a Cu precursor's own decomposition. The count stayed at 13 until more of nitrogen's steps were added, which made it 14, but that came after these results had been seen, so the gain is no test. It grew the metal in just 2 of 12 more that had been set aside as poorer tests. It grew a conducting nitride in 2 of 10 that did, and only from 450 °C. Of 28 that gave an oxide, another nitride or nothing, it wrongly grew the conductor in 11 (4 with that crowding), and nothing in 14. With O₂ or O₃ as the only co-reactant, all 12 processes of Co, Cu, Ni and W really gave oxides, but it gave the metal in 7. It was off by a mean 122 K (23% of the absolute temperature; +89 K with its sign) in 11 lowest reported temperatures of growth, most of all on the nitrides, against 79 K for guessing their median. In 11 temperatures of decomposition, many only bounds and none on Cu or Ni, it was off by 264 K (51%; +264 K), or 135 K (26%; +84 K) with graphite, against 66 K. Those figures count as 650 °C the 2 that didn't grow below that, and the 7 that didn't decompose (1 with graphite).", "Against the tabulated enthalpies of 26 whole reactions of 12 precursors (halides, carbonyls and RuO₄), for each molecule of precursor, the mean absolute error was 1.57 eV (47% of the mean size) in rev-vdW-DF2, 1.59 (47%) in r²SCAN+rVV10, 1.94 (57%) in optB88-vdW and 1.76 (52%) in RPBE. Every one was too far uphill in every method, so the methods' spread doesn't show this error. VASP repeated three of them in all but RPBE, and was a further 0.05 to 0.36 eV uphill (2% to 13% of the error). In rev-vdW-DF2, 93 differences between them of over 0.3 eV (5.1 on average) were 15% off, and 95% had the right sign. So rev-vdW-DF2 missed our pass mark (0.5 eV and 15%). For 3 that burn two precursors' ligands, the mean absolute error was 5.53 eV (8.9% of the mean size) in rev-vdW-DF2, 4.46 (7.1%) in r²SCAN+rVV10, 5.67 (9.1%) in optB88-vdW and 4.88 (7.8%) in RPBE. So rev-vdW-DF2 missed our pass mark (the same).", "Against 15 barriers of small molecules on Ru, Rh, Ir and NiAl, derived from measurements (three are those of functionals that match molecular beams, one of them RPBE), the mean absolute error was 0.41 eV (46% of the mean size) in rev-vdW-DF2, 0.50 (55%) in r²SCAN+rVV10, 0.35 (39%) in optB88-vdW and 0.16 (18%) in RPBE. On average rev-vdW-DF2 put the 7 from the gas 0.56 eV (77%) too low, the 5 splittings on the surface 0.29 eV (31%) too low and the 3 recombinations 0.28 eV (22%) too high. In rev-vdW-DF2, 29 differences between them of over 0.2 eV (0.87 on average) were 58% off, and 86% had the right sign. So rev-vdW-DF2 missed our pass mark (0.2 eV and 25%, with differences under 50% off and 85% right in sign). RPBE met it. Trends between faces are barely tested. No measured case had a halogen, a precursor or a large ligand, or was on Mo or a silicide.", "Against 9 binding energies of H, O and small molecules on Ru, Rh and Ir, derived from measurements, the mean absolute error was 0.33 eV (29% of the mean size) in rev-vdW-DF2, 0.49 (43%) in r²SCAN+rVV10, 0.33 (29%) in optB88-vdW and 0.29 (25%) in RPBE. In rev-vdW-DF2, all of them were too strong. RPBE's error is mostly that of NH₃ and two alkanes, which it binds too weakly or not at all. In rev-vdW-DF2, 7 differences between them of over 0.2 eV (0.61 on average) were 25% off, and 100% had the right sign. So rev-vdW-DF2 missed our pass mark (0.2 eV and 25%, with differences under 50% off and 85% right in sign). Trends between faces are barely tested. No measured case had a halogen, a precursor or a large ligand, or was on Mo or a compound."], "this_network": {"fragments": 94, "steps": {"with a saddle": 134, "with no saddle on their lowest proposed path": 4, "with an estimated top": 4}, "layers": 12}, "how_steps_are_given": "Each functional's list is the reaction energy and the barrier (electronic, in eV), and log10 of the rate constant per second at 200, 300 and 400 °C. All are for the bare face, and count from reactants that lie apart, so crowding changes them. A rate is the constant times each reactant's coverage, and a landing's is for one site at its dose's pressure. The bonds and the prefactor are rev-vdW-DF2's, and the prefactor goes with the electronic barrier at 300 °C. The lists of fastest steps rank only scissions, chosen transfers and desorption, and not additions or most other reverse steps, which may be faster.", "cycle": {"simulation": "rev-vdW-DF2's at 400 °C", "outcome": "no growth of Pt, with solid C favoured", "route": "A closed route for one unit of film, which doesn't run at any useful rate. It's pieced together from the commonest steps in any of that simulation's cycles, with a preference for taking up a co-reactant and for ordinary by-products.", "net": {"reaction": "Pt(MeCp)(CH3)3(g) + (CH3)3CNH2(g) → Pt(s) + CH3C(CH2)NH2(g) + 5 C2H4(g)", "electronic energy, and free energy at 200, 300 and 400 °C with each gas at 1 bar, in eV": {"rev-vdW-DF2": [2.63, -0.62, -1.24, -1.84], "r²SCAN+rVV10": [3.0, -0.25, -0.87, -1.47], "optB88-vdW": [2.45, -0.81, -1.42, -2.02], "RPBE": [1.71, -1.55, -2.16, -2.77]}, "agreement": "The functionals agree on the sign at 300 °C, where they differ by up to 1.29 eV, or 91% of its mean size.", "by_other_methods": {"about": "Enthalpy at 298 K, partly from measurement. The gases and the solid's free atoms are in each method, in Gaussians, with rev-vdW-DF2's vibrations. The atoms condense by their elements' measured enthalpies of sublimation (CRC Handbook, 2000), and a compound forms from its elements in rev-vdW-DF2. It has no spin–orbit coupling, whose lowering of a heavy atom would put deposition further downhill. No rate or simulation uses it. Against the tabulated enthalpies of 12 reductions of gaseous halides and oxides by H₂, the mean absolute error was 0.46 eV (20% of the mean size) in ωB97M-V, 0.55 (23%) in ωB97M(2) and 0.35 (15%) in CCSD(T). So ωB97M-V missed our pass mark (0.5 eV and 15%). On the 26 reactions by which the slabs' methods were checked, the mean absolute error was 0.72 eV (21% of the mean size) in ωB97M-V, 0.85 (25%) in ωB97M(2) and 0.32 (9.4%) in CCSD(T). On the 3 that burn ligands, the mean absolute error was 1.68 eV (2.7% of the mean size) in ωB97M-V, 1.68 (2.7%) in ωB97M(2) and 0.32 (2.1%) in CCSD(T) (on the 1 that gave a value). No scored case had Rh or Ir.", "enthalpy_at_25_°C_eV": {"CCSD(T)": 2.16, "ωB97M-V": 1.84, "ωB97M(2)": 2.53}}}, "doses": [{"dose": "Pt(MeCp)(CH3)3", "sum": "Pt(MeCp)(CH3)3(g) + CCHCHCHC* + 3 H* → Pt(s) + CCHCHC* + 5 C2H4(g)", "steps": [{"step": "Pt(MeCp)(CH3)3(g) → Pt(MeCp)(CH3)3*", "rev-vdW-DF2": [-1.46, 0.0, 3.7, 3.6, 3.6], "r²SCAN+rVV10": [-1.87, 0.0, 3.7, 3.6, 3.6], "optB88-vdW": [-1.49, 0.0, 3.7, 3.6, 3.6], "RPBE": [0.25, 0.25, -5.0, -4.4, -4.0]}, {"step": "Pt(MeCp)(CH3)3* → Pt(CH3)3* + (MeCp)*", "rev-vdW-DF2": [-2.26, 0.48, 8.1, 8.9, 9.5], "r²SCAN+rVV10": [-2.55, 0.44, 8.6, 9.3, 9.8], "optB88-vdW": [-2.19, 0.44, 8.6, 9.3, 9.8], "RPBE": [-1.66, 6.4, 7.5, 8.3], "bonds_at_the_saddle": "Pt–C 3.25 Å", "log10_prefactor": 13.1}, {"step": "(MeCp)* → cyclo[C(CH2)CHCHCHCH]* + H*", "rev-vdW-DF2": [-0.33, 0.77, 6.5, 7.7, 8.6], "r²SCAN+rVV10": [-0.47, 0.73, 6.9, 8.0, 8.8], "optB88-vdW": [-0.24, 0.86, 5.5, 6.9, 7.9], "RPBE": [-0.11, 0.94, 4.6, 6.1, 7.2], "bonds_at_the_saddle": "C–H 1.46 Å", "log10_prefactor": 14.4}, {"step": "cyclo[C(CH2)CHCHCHCH]* → cyclo[C(CH2)CCHCHCH]* + H*", "rev-vdW-DF2": [0.83, 1.46, -1.2, 1.3, 3.0], "r²SCAN+rVV10": [0.72, 1.42, -0.8, 1.6, 3.3], "optB88-vdW": [0.95, 1.58, -2.5, 0.2, 2.1], "RPBE": [0.94, 1.59, -2.6, 0.1, 2.0], "bonds_at_the_saddle": "C–H 1.69 Å", "log10_prefactor": 14.1}, {"step": "cyclo[C(CH2)CCHCHCH]* → cyclo[C(CH)CCHCHCH]* + H*", "rev-vdW-DF2": [0.31, 0.97, 4.6, 6.2, 7.4], "r²SCAN+rVV10": [0.28, 1.0, 4.3, 5.9, 7.1], "optB88-vdW": [0.33, 0.98, 4.4, 6.1, 7.2], "RPBE": [0.2, 0.88, 5.6, 7.0, 8.0], "bonds_at_the_saddle": "C–H 1.54 Å", "log10_prefactor": 14.7}, {"step": "cyclo[C(CH)CCHCHCH]* → CHCCHCHCHC*", "rev-vdW-DF2": [-0.51, 0.99, 3.4, 5.2, 6.5], "r²SCAN+rVV10": [-0.51, 1.03, 3.0, 4.9, 6.2], "optB88-vdW": [-0.55, 1.01, 3.2, 5.0, 6.3], "RPBE": [-0.69, 0.97, 3.6, 5.4, 6.6], "bonds_at_the_saddle": "C–C 2.02 Å", "log10_prefactor": 13.9}, {"step": "CHCCHCHCHC* → CCHCHCHC* + CH*", "rev-vdW-DF2": [-0.51, 1.11, 1.9, 3.9, 5.3], "r²SCAN+rVV10": [-0.69, 1.06, 2.4, 4.3, 5.6], "optB88-vdW": [-0.43, 1.19, 1.0, 3.2, 4.7], "RPBE": [-0.38, 1.2, 0.9, 3.1, 4.6], "bonds_at_the_saddle": "C–C 1.91 Å", "log10_prefactor": 13.6}, {"step": "Pt(CH3)3* → Pt(CH3)2* + CH3*", "rev-vdW-DF2": [-0.18, 0.66, 6.1, 7.2, 8.0], "r²SCAN+rVV10": [-0.26, 0.62, 6.6, 7.6, 8.3], "optB88-vdW": [-0.16, 0.71, 5.6, 6.8, 7.7], "RPBE": [-0.17, 0.88, 3.8, 5.3, 6.4], "bonds_at_the_saddle": "Pt–C 2.17 Å", "log10_prefactor": 13.0}, {"step": "CCHCHCHC* → CHCHCHC* + C*", "times": "2", "rev-vdW-DF2": [0.67, 1.64, -4.7, -1.7, 0.4], "r²SCAN+rVV10": [0.42, 1.47, -2.9, -0.3, 1.6], "optB88-vdW": [0.72, 1.75, -5.9, -2.7, -0.4], "RPBE": [0.83, 1.87, -7.1, -3.7, -1.3], "bonds_at_the_saddle": "C–C 2.22 Å", "log10_prefactor": 12.7}, {"step": "CHCHCHC* → CCHCHC* + H*", "times": "2", "rev-vdW-DF2": [-0.17, 0.46, 9.1, 9.7, 10.2], "r²SCAN+rVV10": [-0.39, 0.29, 10.9, 11.2, 11.5], "optB88-vdW": [0.06, 0.71, 6.5, 7.6, 8.4], "RPBE": [0.11, 0.77, 5.8, 7.1, 7.9], "bonds_at_the_saddle": "C–H 1.51 Å", "log10_prefactor": 13.8}, {"step": "Pt(CH3)2* → Pt(CH3)* + CH3*", "note": "Its lowest proposed path had no saddle. Any further barrier is the height of a pose on that path over the lowest one.", "rev-vdW-DF2": [-0.04, 0.41, 8.5, 9.1, 9.6], "r²SCAN+rVV10": [-0.14, 0.34, 9.2, 9.8, 10.2], "optB88-vdW": [-0.01, 0.45, 8.0, 8.8, 9.3], "RPBE": [0.06, 0.61, 6.4, 7.4, 8.2], "log10_prefactor": 12.8}, {"step": "CCHCHC* → CHCHC* + C*", "rev-vdW-DF2": [0.48, 1.83, -5.7, -2.4, 0.0], "r²SCAN+rVV10": [0.31, 1.87, -6.2, -2.8, -0.3], "optB88-vdW": [0.5, 1.83, -5.7, -2.4, 0.0], "RPBE": [0.54, 1.85, -6.0, -2.6, -0.2], "bonds_at_the_saddle": "C–C 2.19 Å", "log10_prefactor": 13.7}, {"step": "CHCHC* → C2H2* + C*", "rev-vdW-DF2": [-0.11, 1.31, -0.1, 2.3, 3.9], "r²SCAN+rVV10": [-0.22, 1.37, -0.7, 1.8, 3.5], "optB88-vdW": [-0.08, 1.28, 0.2, 2.5, 4.1], "RPBE": [-0.05, 1.3, 0.0, 2.3, 4.0], "bonds_at_the_saddle": "C–C 2.11 Å", "log10_prefactor": 13.8}, {"step": "Pt(CH3)* → Pt* + CH3*", "note": "Its lowest proposed path had no saddle. Any further barrier is the height of a pose on that path over the lowest one.", "rev-vdW-DF2": [0.22, 5.6, 6.7, 7.5], "r²SCAN+rVV10": [0.2, 5.6, 6.8, 7.6], "optB88-vdW": [0.18, 5.6, 6.8, 7.5], "RPBE": [0.38, 0.86, 3.3, 4.8, 5.9], "log10_prefactor": 12.4}, {"step": "C2H2* → CHC* + H*", "rev-vdW-DF2": [0.66, 1.3, 0.9, 3.1, 4.7], "r²SCAN+rVV10": [0.5, 1.24, 1.6, 3.6, 5.1], "optB88-vdW": [0.78, 1.39, 0.0, 2.3, 4.0], "RPBE": [0.79, 1.39, -0.1, 2.3, 3.9], "bonds_at_the_saddle": "C–H 1.58 Å", "log10_prefactor": 14.5}, {"step": "CH3* → CH2* + H*", "times": "3", "rev-vdW-DF2": [0.09, 0.7, 5.6, 6.7, 7.5], "r²SCAN+rVV10": [-0.02, 0.63, 6.4, 7.3, 8.0], "optB88-vdW": [0.22, 0.83, 4.2, 5.6, 6.5], "RPBE": [0.28, 0.88, 3.7, 5.2, 6.2], "bonds_at_the_saddle": "C–H 1.54 Å", "log10_prefactor": 12.9}, {"step": "CH2* → CH* + H*", "times": "3", "rev-vdW-DF2": [-0.62, 0.18, 12.1, 12.3, 12.4], "r²SCAN+rVV10": [-0.77, 0.08, 13.0, 13.1, 13.1], "optB88-vdW": [-0.5, 0.28, 11.0, 11.3, 11.6], "RPBE": [-0.52, 0.27, 11.2, 11.5, 11.7], "bonds_at_the_saddle": "C–H 1.35 Å", "log10_prefactor": 13.9}, {"step": "CH* + C* → CHC*", "times": "4", "rev-vdW-DF2": [0.85, 1.52, -3.2, -0.4, 1.6], "r²SCAN+rVV10": [1.0, 1.57, -3.8, -0.9, 1.2], "optB88-vdW": [0.84, 1.59, -4.0, -1.1, 1.0], "RPBE": [0.84, 1.65, -4.6, -1.5, 0.6], "bonds_at_the_saddle": "C–C 1.52 Å", "log10_prefactor": 13.0}, {"step": "CHC* + H* → CH2C*", "times": "5", "rev-vdW-DF2": [-0.87, 0.63, 6.2, 7.4, 8.2], "r²SCAN+rVV10": [4.8, 6.2, 7.2], "optB88-vdW": [-1.0, 0.56, 7.0, 8.0, 8.8], "RPBE": [-1.04, 0.58, 6.7, 7.8, 8.6], "bonds_at_the_saddle": "C–H 1.70 Å", "log10_prefactor": 12.9}, {"step": "CH2C* + H* → CH2CH*", "times": "5", "rev-vdW-DF2": [0.24, 0.72, 4.9, 6.4, 7.3], "r²SCAN+rVV10": [0.42, 0.78, 4.4, 5.9, 6.9], "optB88-vdW": [0.13, 0.72, 4.9, 6.3, 7.3], "RPBE": [0.14, 0.73, 4.9, 6.3, 7.3], "bonds_at_the_saddle": "C–H 1.41 Å", "log10_prefactor": 12.7}, {"step": "CH2CH* + H* → C2H4*", "times": "5", "rev-vdW-DF2": [-0.05, 0.66, 5.5, 6.9, 7.8], "r²SCAN+rVV10": [0.07, 0.7, 5.1, 6.5, 7.5], "optB88-vdW": [-0.18, 0.66, 5.6, 6.9, 7.8], "RPBE": [-0.21, 0.66, 5.5, 6.9, 7.8], "bonds_at_the_saddle": "C–H 1.53 Å", "log10_prefactor": 12.6}, {"step": "C2H4* → C2H4(g)", "times": "5", "rev-vdW-DF2": [1.49, 1.49, 1.7, 4.3, 6.1], "r²SCAN+rVV10": [1.76, 1.76, -1.2, 1.9, 4.1], "optB88-vdW": [1.46, 1.46, 2.1, 4.6, 6.4], "RPBE": [0.72, 0.72, 10.0, 11.2, 12.0], "log10_prefactor": 17.5}, {"step": "Pt* → Pt(s)", "reaction_energy_eV": {"rev-vdW-DF2": -1.16, "r²SCAN+rVV10": -1.13, "optB88-vdW": -1.11, "RPBE": -1.03}}]}, {"dose": "(CH3)3CNH2", "sum": "(CH3)3CNH2(g) + CCHCHC* → CH3C(CH2)NH2(g) + CCHCHCHC* + 3 H*", "steps": [{"step": "(CH3)3CNH2(g) → (CH3)3CNH2*", "rev-vdW-DF2": [-1.56, 0.0, 5.0, 4.9, 4.9], "r²SCAN+rVV10": [-1.82, 0.0, 5.0, 4.9, 4.9], "optB88-vdW": [-1.61, 0.0, 5.0, 4.9, 4.9], "RPBE": [-0.41, 0.0, 4.2, 3.7, 3.4]}, {"step": "(CH3)3CNH2* → CH3C(CH2)(CH3)NH2* + H*", "rev-vdW-DF2": [-0.07, 0.84, 4.7, 6.0, 7.0], "r²SCAN+rVV10": [-0.24, 5.5, 6.7, 7.6], "optB88-vdW": [0.04, 0.96, 3.3, 4.9, 6.0], "RPBE": [0.23, 1.12, 1.6, 3.5, 4.8], "bonds_at_the_saddle": "C–H 1.51 Å", "log10_prefactor": 13.4}, {"step": "CH3C(CH2)(CH3)NH2* → CH3C(CH2)2NH2* + H*", "rev-vdW-DF2": [-0.3, 0.68, 6.4, 7.4, 8.2], "r²SCAN+rVV10": [-0.47, 0.61, 7.1, 8.1, 8.7], "optB88-vdW": [-0.19, 0.81, 5.0, 6.3, 7.2], "RPBE": [-0.05, 0.93, 3.7, 5.3, 6.3], "bonds_at_the_saddle": "C–H 1.45 Å", "log10_prefactor": 13.4}, {"step": "CH3C(CH2)2NH2* → CH3C(CH)(CH2)NH2* + H*", "rev-vdW-DF2": [1.27, 0.8, 2.9, 4.4], "r²SCAN+rVV10": [0.56, 1.25, 1.0, 3.1, 4.6], "optB88-vdW": [1.37, -0.3, 2.1, 3.7], "RPBE": [0.79, 1.41, -0.7, 1.7, 3.4], "bonds_at_the_saddle": "C–H 1.62 Å", "log10_prefactor": 14.1}, {"step": "CH3C(CH)(CH2)NH2* → CH3C(C)(CH2)NH2* + H*", "rev-vdW-DF2": [0.03, 0.72, 7.2, 8.3, 9.1], "r²SCAN+rVV10": [-0.07, 0.66, 7.8, 8.8, 9.5], "optB88-vdW": [0.15, 0.85, 5.7, 7.1, 8.1], "RPBE": [0.11, 0.83, 6.0, 7.3, 8.3], "bonds_at_the_saddle": "C–H 1.50 Å", "log10_prefactor": 14.6}, {"step": "CH3C(C)(CH2)NH2* → CH3C(CH2)NH2* + C*", "rev-vdW-DF2": [-0.49, 0.63, 8.0, 9.1, 9.9], "r²SCAN+rVV10": [-0.69, 0.68, 7.4, 8.7, 9.5], "optB88-vdW": [-0.48, 0.57, 8.5, 9.6, 10.3], "RPBE": [-0.36, 0.43, 10.1, 10.8, 11.4], "bonds_at_the_saddle": "C–C 2.11 Å", "log10_prefactor": 14.6}, {"step": "CH3C(CH2)NH2* → CH3C(CH2)NH2(g)", "rev-vdW-DF2": [2.05, 2.05, -1.9, 1.8, 4.3], "r²SCAN+rVV10": [2.43, 2.43, -6.0, -1.6, 1.4], "optB88-vdW": [1.98, 1.98, -1.2, 2.4, 4.8], "RPBE": [0.69, 0.69, 12.6, 13.1, 13.1], "log10_prefactor": 19.8}, {"step": "CCHCHC* + H* → CHCHCHC*", "rev-vdW-DF2": [0.17, 0.63, 6.0, 7.2, 8.1], "r²SCAN+rVV10": [0.39, 0.68, 5.5, 6.8, 7.8], "optB88-vdW": [-0.06, 5.9, 7.1, 8.0], "RPBE": [-0.11, 0.66, 5.7, 7.0, 7.9], "bonds_at_the_saddle": "C–H 1.51 Å", "log10_prefactor": 12.8}, {"step": "CHCHCHC* + C* → CCHCHCHC*", "rev-vdW-DF2": [-0.67, 0.97, 2.3, 4.1, 5.4], "r²SCAN+rVV10": [-0.42, 1.05, 1.5, 3.4, 4.8], "optB88-vdW": [-0.72, 1.02, 1.7, 3.6, 5.0], "RPBE": [-0.83, 1.04, 1.6, 3.5, 4.9], "bonds_at_the_saddle": "C–C 2.22 Å", "log10_prefactor": 12.6}]}]}, "competing_reactions": {"fastest_steps_of_each_reactant_and_ligand": {"Pt(MeCp)(CH3)3*": [{"step": "Pt(MeCp)(CH3)3* → Pt(CH3)3* + (MeCp)*", "values": "as above"}, {"step": "Pt(MeCp)(CH3)3* + H* → Pt(CH3)3* + MeCpH*", "note": "Its top isn't a converged saddle, but is held where a learned potential's was.", "rev-vdW-DF2": [-2.1, 5.7, 7.1, 8.0], "r²SCAN+rVV10": [-2.27, 0.72, 6.2, 7.4, 8.3], "optB88-vdW": [-2.15, 0.8, 5.3, 6.7, 7.7], "RPBE": [-1.64, 1.05, 2.6, 4.5, 5.8], "log10_prefactor": 13.8}, {"step": "Pt(MeCp)(CH3)3* → Pt(cyclo[C(CH2)CHCHCHCH])(CH3)3* + H*", "rev-vdW-DF2": [-1.36, 0.82, 5.7, 7.0, 8.0], "r²SCAN+rVV10": [-1.67, 0.84, 5.5, 6.9, 7.9], "optB88-vdW": [-1.22, 0.84, 5.5, 6.9, 7.8], "RPBE": [-0.23, 0.97, 4.1, 5.7, 6.9], "bonds_at_the_saddle": "C–H 1.68 Å", "log10_prefactor": 14.3}, {"step": "Pt(MeCp)(CH3)3* → Pt(MeCp)(CH3)3(g)", "rev-vdW-DF2": [1.46, 1.46, 3.3, 6.0, 7.8], "r²SCAN+rVV10": [1.87, 1.87, -0.9, 2.5, 4.8], "optB88-vdW": [1.49, 1.49, 3.1, 5.8, 7.6], "RPBE": [-0.25, 0.0, 13.0, 13.1, 13.1], "log10_prefactor": 18.9}], "(CH3)3CNH2*": [{"step": "(CH3)3CNH2* → CH3C(CH2)(CH3)NH2* + H*", "values": "as above"}, {"step": "(CH3)3CNH2* → (CH3)3CNH2(g)", "rev-vdW-DF2": [1.56, 1.56, 1.5, 4.2, 6.1], "r²SCAN+rVV10": [1.82, 1.82, -1.3, 1.9, 4.1], "optB88-vdW": [1.61, 1.61, 1.0, 3.8, 5.7], "RPBE": [0.41, 0.41, 13.0, 13.1, 13.1], "log10_prefactor": 17.9}], "CH3*": [{"step": "CH3* → CH2* + H*", "values": "as above"}, {"step": "CH3* → CH3(g)", "rev-vdW-DF2": [2.28, 2.28, -7.2, -3.2, -0.5], "r²SCAN+rVV10": [2.24, 2.24, -6.8, -2.9, -0.2], "optB88-vdW": [2.25, 2.25, -6.9, -3.0, -0.3], "RPBE": [1.75, 1.75, -1.6, 1.4, 3.5], "log10_prefactor": 16.8}], "(MeCp)*": [{"step": "(MeCp)* → cyclo[C(CH2)CHCHCHCH]* + H*", "values": "as above"}]}, "the_precursor_alone": {"about": "One dose and purge of the precursor on the clean face at 400 °C, in rev-vdW-DF2's simulation.", "gases_given_off_less_taken_up_per_nm2": {"H2(g)": 12, "Pt(MeCp)(CH3)3(g)": -2.4, "CH4(g)": 0.35, "cyclo[C(CH2)CHCHCHCH](g)": 0.07}, "left_on_each_nm2": {"CCHCHCHC*": 3.4, "CCHCHC*": 1.1}, "one_of_its_routes": "Pt(MeCp)(CH3)3(g) → Pt(s) + CCHCHCHC* + CCHCHC* + 11/2 H2(g)", "steps": [{"step": "Pt(MeCp)(CH3)3(g) → Pt(MeCp)(CH3)3*", "values": "as above"}, {"step": "Pt(MeCp)(CH3)3* → Pt(CH3)3* + (MeCp)*", "values": "as above"}, {"step": "(MeCp)* → cyclo[C(CH2)CHCHCHCH]* + H*", "values": "as above"}, {"step": "cyclo[C(CH2)CHCHCHCH]* → cyclo[C(CH2)CCHCHCH]* + H*", "values": "as above"}, {"step": "cyclo[C(CH2)CCHCHCH]* → cyclo[C(CH)CCHCHCH]* + H*", "values": "as above"}, {"step": "cyclo[C(CH)CCHCHCH]* → CHCCHCHCHC*", "values": "as above"}, {"step": "CHCCHCHCHC* → CCHCHCHC* + CH*", "values": "as above"}, {"step": "Pt(CH3)3* → Pt(CH3)2* + CH3*", "values": "as above"}, {"step": "Pt(CH3)2* → Pt(CH3)* + CH3*", "values": "as above"}, {"step": "Pt(CH3)* → Pt* + CH3*", "values": "as above"}, {"step": "CH3* → CH2* + H*", "times": "3", "values": "as above"}, {"step": "CH2* → CH* + H*", "times": "3", "values": "as above"}, {"step": "CH* → C* + H*", "times": "3", "rev-vdW-DF2": [0.46, 1.2, 1.6, 3.6, 5.1], "r²SCAN+rVV10": [0.29, 1.1, 2.6, 4.5, 5.8], "optB88-vdW": [0.55, 1.3, 0.5, 2.8, 4.4], "RPBE": [0.61, 1.36, -0.1, 2.2, 3.9], "bonds_at_the_saddle": "C–H 1.54 Å", "log10_prefactor": 14.2}, {"step": "CH* + C* → CHC*", "values": "as above"}, {"step": "CHC* + H* → C2H2*", "rev-vdW-DF2": [-0.66, 5.6, 6.9, 7.7], "r²SCAN+rVV10": [-0.5, 0.74, 4.6, 6.0, 7.0], "optB88-vdW": [-0.78, 0.61, 5.9, 7.1, 8.0], "RPBE": [-0.79, 0.6, 6.1, 7.2, 8.0], "bonds_at_the_saddle": "C–H 1.58 Å", "log10_prefactor": 12.5}, {"step": "C2H2* + C* → CHCHC*", "rev-vdW-DF2": [0.11, 1.41, -1.6, 1.0, 2.8], "r²SCAN+rVV10": [0.22, 1.59, -3.5, -0.6, 1.5], "optB88-vdW": [0.08, 1.36, -1.1, 1.4, 3.2], "RPBE": [0.05, 1.35, -0.9, 1.5, 3.3], "bonds_at_the_saddle": "C–C 2.11 Å", "log10_prefactor": 13.4}, {"step": "CHCHC* + C* → CCHCHC*", "rev-vdW-DF2": [-0.48, 1.35, -1.1, 1.4, 3.2], "r²SCAN+rVV10": [-0.31, 1.56, -3.3, -0.5, 1.5], "optB88-vdW": [-0.5, 1.33, -0.9, 1.5, 3.3], "RPBE": [-0.54, 1.31, -0.7, 1.7, 3.4], "bonds_at_the_saddle": "C–C 2.19 Å", "log10_prefactor": 13.3}, {"step": "2 H* → H2*, with no saddle by assumption", "times": "11/2", "note": "Many starts of H2* fell apart as they relaxed on the learned potential PET-MAD, so the simulation lets it split and rejoin with no saddle, beside any path that has one. DFT didn't test that.", "reaction_energy_eV": {"rev-vdW-DF2": 0.86, "r²SCAN+rVV10": 1.13, "optB88-vdW": 0.69, "RPBE": 0.65}}, {"step": "H2* → H2(g)", "times": "11/2", "rev-vdW-DF2": [0.06, 0.06, 11.6, 11.6, 11.5], "r²SCAN+rVV10": [0.08, 0.08, 11.4, 11.4, 11.3], "optB88-vdW": [0.07, 0.07, 11.5, 11.5, 11.4], "RPBE": [-0.04, 0.0, 12.7, 12.4, 12.3], "log10_prefactor": 12.1}, {"step": "Pt* → Pt(s)", "values": "as above"}]}, "by_thermodynamics": {"about": "Each reactant's most favourable overall reaction by itself or with the film, whatever its rate, among the calculated solids and this network's gases, by rev-vdW-DF2's free energy at 300 °C.", "Pt(MeCp)(CH3)3": {"reaction": "Pt(MeCp)(CH3)3(g) → Pt(s) + 5 C(s) + 4 CH4(g)", "electronic energy, and free energy at 200, 300 and 400 °C with each gas at 1 bar, in eV": {"rev-vdW-DF2": [-4.86, -6.52, -6.84, -7.13], "r²SCAN+rVV10": [-4.99, -6.66, -6.97, -7.27], "optB88-vdW": [-4.93, -6.59, -6.9, -7.2], "RPBE": [-4.33, -6.0, -6.31, -6.61]}, "agreement": "The functionals agree on the sign at 300 °C, where they differ by up to 0.66 eV, or 10% of its mean size."}, "(CH3)3CNH2": {"reaction": "(CH3)3CNH2(g) → 5/4 C(s) + 1/2 N2(g) + 11/4 CH4(g)", "electronic energy, and free energy at 200, 300 and 400 °C with each gas at 1 bar, in eV": {"rev-vdW-DF2": [-0.53, -2.19, -2.48, -2.77], "r²SCAN+rVV10": [-0.49, -2.15, -2.44, -2.73], "optB88-vdW": [-0.62, -2.29, -2.58, -2.87], "RPBE": [-0.92, -2.58, -2.88, -3.17]}, "agreement": "The functionals agree on the sign at 300 °C, where they differ by up to 0.44 eV, or 17% of its mean size."}}, "decomposition_in_the_gas": {"method": "Single points in Gaussian bases in our DFT code, on PBE0-D3(BJ) structures, for the single steps that a search with the learned potential OrbMol-v2 found likeliest. Saddles have transition-state theory's rates, and bonds that break without one a ceiling, from rejoining at every collision. The rates are for 10 Pa of the vapour in 100 Pa of N2, and are forward ones alone, so less is lost where the products rejoin. Surfaces, chains and routes of several steps aren't counted, and can be far faster. Against 5 measured rates of silanes' and aluminium alkyls' eliminations at high pressure, the rates were off by a mean factor of 18.1 in ωB97M-V, 19.8 in PBE0-D3(BJ) and 86.0 in r²SCAN-D4. As free-energy barriers, in ωB97M-V, 8 differences between them of over 0.2 eV (0.68 on average) were 29% off, and 100% had the right sign. So ωB97M-V missed our pass mark (tenfold, with differences under 50% off and 85% right in sign). No transition metal's rate was checked, nor the slowing at low pressure. These rates aren't in the simulation.", "Pt(MeCp)(CH3)3": {"fastest_at_400_°C": "Pt(MeCp)(CH3)3 → Pt(MeCp)(CH3)2 + CH3", "doubts": ["The total lacks Pt(MeCp)(CH3)3 → Pt(MeCp)(CH2)(CH3) + CH4, which has no rate but may be faster."], "log10 of a ceiling on the calculated channels' forward rate per second at 200, 300 and 400 °C": {"ωB97M-V": [-5.0, -0.8, 2.1], "PBE0-D3(BJ)": [-4.4, -0.4, 2.5], "r²SCAN-D4": [-3.2, 0.7, 3.4], "ωB97M(2)": [-6.5, -2.1, 1.0], "CCSD(T)": [-6.0, -1.7, 1.4]}}, "(CH3)3CNH2": {"fastest_at_400_°C": "(CH3)3CNH2 → CH3C(CH3)NH2 + CH3", "log10 of a ceiling on the calculated channels' forward rate per second at 200, 300 and 400 °C": {"ωB97M-V": [-17.9, -11.6, -7.0], "PBE0-D3(BJ)": [-16.1, -9.9, -5.6], "r²SCAN-D4": [-13.8, -7.9, -3.9], "ωB97M(2)": [-18.6, -12.3, -7.6], "CCSD(T)": [-18.3, -11.8, -7.1]}}}}, "simulated_growth": {"about": "Simulated every 25 °C. Growth is the metal's atoms a nm² in the last cycle, and counts from 0.15. It's unlimited, as in chemical vapour deposition, if it's over 30 or if a dose of the precursor by itself still deposits over a quarter as much after 200 to 1,900 s of it, on the shared steps, which lack any traps or routes that this cycle's add. That deposit may then still be changing, by tenfold or more. What one reactant deposits otherwise is named at about that share, and etching is a net loss of the metal. Such rates assume an endless supply of gas. Self-limited growth needn't be saturated, since the cycle may clear the residues that stop a reactant by itself. A window is where growth is self-limited, the metal's share of the deposit is within 9 at.% of the film's, the precursor doesn't go on depositing with its residues, and no foreign solid is named. One is named only if it's favoured at the end of every dose (in unlimited growth, of the precursor's), among the elements and the incomplete set of compounds, nearly all binary, that were calculated. The face also has to hold over one atom a nm² of each of its foreign elements, even if only in whole ligands, so a solid may be favoured within a window too. Of several, the one that gains most for each of its atoms is named, though another may be more stable. All four functionals put every checked deposition from a halide, a carbonyl or RuO4 too far uphill, by about half of its enthalpy's mean size, so a lack of growth, or etching, may be false even where they agree.", "doubt": "The precursor's carbon has no sink in the model's main runs, so any that stays shuts the face, and limits the growth by assumption. A lack of deposition by the precursor alone, or a window's upper end, is therefore no sign that it's stable. In the other limit, if its carbon can also become graphite with no barrier, which may be too easy, the precursor alone first goes on depositing at 425 °C in rev-vdW-DF2. Only bare C atoms and chains become graphite, so any other fragments can jam the face, and delay that by over 100 K.", "rev-vdW-DF2": {"outcomes": {"50 to 650 °C": "no growth of Pt, with solid C favoured"}, "°C": [100, 150, 200, 250, 300, 350, 400], "Pt in a cycle": [0, 0, 0, 0, 0, 0, 0], "Pt from the precursor alone, with no sink for its carbon": [0, 0.0052, 0, 0, 0, 0, 0], "Pt from the precursor alone, if its residues can form solids, and its carbon graphite, with no barrier": [0.006, 0.0087, 0, 0, 0, 0, 0.029], "C left in broken ligands by its first dose": [10, 10, 12, 17, 20, 20, 21], "at_400_°C_where_the_cycles_give_no_growth": {"left_on_each_nm2": {"CCHCHCHC*": 4.4}, "most_limiting_step": "Pt(MeCp)(CH3)3* → Pt(CH3)3* + (MeCp)*, in the dose and purge of Pt(MeCp)(CH3)3. Its barrier on the bare face is 0.48 eV. Made ten times faster both ways, it raises the growth a few cycles later from 0.00018 to 0.0017, the most of 2 tried that pile up no residue. Over the last 20 of 200 more cycles the mean growth is 0.00033 with that haste, and 0.00013 without."}}, "r²SCAN+rVV10": {"outcomes": {"50 to 650 °C": "no growth of Pt, with solid C favoured"}, "°C": [100, 150, 200, 250, 300, 350, 400], "Pt in a cycle": [0, 0, 0, 0, 0, 0, 0], "Pt from the precursor alone, with no sink for its carbon": [0, 0, 0, 0, 0, 0, 0], "Pt from the precursor alone, if its residues can form solids, and its carbon graphite, with no barrier": [0.011, 0.0058, 0, 0, 0, 0, 0], "C left in broken ligands by its first dose": [11, 11, 13, 16, 20, 20, 20], "at_400_°C_where_the_cycles_give_no_growth": {"left_on_each_nm2": {"CCHCHCHC*": 4.2, "CCHCHC*": 0.31}, "most_limiting_step": "The face is still slowly filling with C, of which the doses remove less than they bring."}}, "optB88-vdW": {"outcomes": {"50 to 650 °C": "no growth of Pt, with solid C favoured"}, "°C": [100, 150, 200, 250, 300, 350, 400], "Pt in a cycle": [0, 0, 0, 0, 0, 0, 0], "Pt from the precursor alone, with no sink for its carbon": [0.0076, 0.014, 0, 0, 0, 0, 0], "Pt from the precursor alone, if its residues can form solids, and its carbon graphite, with no barrier": [0.0076, 0.015, 0.0089, 0.044, 0.026, 0.029, 1.4], "C left in broken ligands by its first dose": [10, 11, 13, 14, 20, 21, 22], "at_400_°C_where_the_cycles_give_no_growth": {"left_on_each_nm2": {"CCHCHCHC*": 4.5}, "most_limiting_step": "Pt(MeCp)(CH3)3* → Pt(CH3)3* + (MeCp)*, in the dose and purge of Pt(MeCp)(CH3)3. Its barrier on the bare face is 0.44 eV. Made ten times faster both ways, it raises the growth a few cycles later from 0.00056 to 0.0052, the most of 24 tried that pile up no residue. Over the last 20 of 200 more cycles the mean growth is 0.0023 with that haste, and 0.00047 without."}}, "RPBE": {"outcomes": {"50 to 550 °C": "no growth of Pt", "575 to 650 °C": "no growth of Pt, with solid C favoured"}, "°C": [100, 150, 200, 250, 300, 350, 400], "Pt in a cycle": [0, 0, 0, 0, 0, 0, 0], "Pt from the precursor alone, with no sink for its carbon": [0, 0, 0, 0, 0, 0, 0], "Pt from the precursor alone, if its residues can form solids, and its carbon graphite, with no barrier": [0, 0, 0, 0, 0, 0, 0], "C left in broken ligands by its first dose": [0, 0, 0, 0, 0, 0, 0], "at_400_°C_where_the_cycles_give_no_growth": {"left_on_each_nm2": {"C*": 0.16}, "most_limiting_step": "Pt(MeCp)(CH3)3* → Pt(MeCp)(CH3)2* + CH3*, in the dose and purge of Pt(MeCp)(CH3)3. Its barrier on the bare face is 0.32 eV. Made ten times faster both ways, it raises the growth a few cycles later from 7.6e-07 to 7.1e-06, the most of 23 tried that pile up no residue. Over the last 20 of 200 more cycles the mean growth is 6.2e-06 with that haste, and 6.6e-07 without."}}, "rev-vdW-DF2, if every adsorbate crowds every other": {"50 to 650 °C": "no growth of Pt, with solid C favoured"}}, "one_simulated_cycle": {"about": "Cycle 100 of rev-vdW-DF2's simulation at 400 °C, on each nm². Only the largest amounts are given.", "doses": [{"dose": "Pt(MeCp)(CH3)3", "gases_given_off_less_taken_up": {}, "left_after_its_purge": {"CCHCHCHC*": 4.4}}, {"dose": "(CH3)3CNH2", "gases_given_off_less_taken_up": {}, "left_after_its_purge": {"CCHCHCHC*": 4.4}}]}, "simulated_window_up_to_400_°C": {"rev-vdW-DF2": "none", "r²SCAN+rVV10": "none", "optB88-vdW": "none", "RPBE": "none", "agreement": "No functional has one.", "rev-vdW-DF2, if every adsorbate crowds every other": "none"}}